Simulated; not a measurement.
{"material": "amorphous SiO₂/largely crystalline HfO₂ with an oxide layer of 75% Ta and 25% Sc", "family": "dipole layers between amorphous silica and largely crystalline hafnia", "design": {"dopant": "Sc", "codopant": "Ta", "share": 75}, "added_cations_1e14_per_cm2": {"Sc": 1.81, "Ta": 5.44}, "method": "Learned potentials made this structure. NEP89 quenched the two films, and PET-MAD relaxed them, and then, with every mass set to 25 u, melted the middle of the stack at 5000 K, held it at 3200 K for 4.5 ps, cooled it to 1400 K in 9 ps and then to 100 K, and relaxed it. r²SCAN at 500 eV (PAW, Γ point, dipole correction) then relaxed it for up to 12 steps, towards 0.12 eV/Å. Atoms tagged 0 stayed where the potentials put them, and those tagged 2 moved as one body. The undoped stacks' and crystalline oxides' values were calculated beforehand in the DFT code, with the same PAW files. A threshold shift is the vacuum step of a blank, which is the same stack with a layer of HfO₂, less this stack's.", "check_against_measurements": "This method missed its check: for six elements, differences between mean shifts were 0.32 V off, where 0.25 was allowed and predicting no change gives 0.44. That supports a large change's direction, and not its size. The other quantities are unchecked. Measured with Sc alone, in other stacks: −0.05 V for a whole film of its oxide, with fixed charge taken out (Adachi et al., ECS Transactions 11(4), 157, 2007).", "limits": "There is no silicon channel, gate metal or fixed charge, and the layer was put at the interface by hand. The potentials have no explicit long-range electrostatics. PET-MAD's energies favour large dipoles more than r²SCAN's do, so it probably exaggerates differences between layers. The slab's free faces can set its gap. The melt's height is fixed by an assumed volume for each oxide, which the added thickness mostly repeats.", "note": "This is one small glass. Its step scatters from glass to glass by 0.6 to 1.2 V, depending on the layer, so only the mean of many is a prediction. A state's shares are as the DFT code divides it among the atoms, and another division would give other shares.", "zero_of_the_shifts": "The blank only adds HfO₂ to HfO₂, which should shift nothing, yet its vacuum step lies 0.26 ± 0.05 V from that of the stack with no layer, for an unknown cause. So the zero of these shifts is unsure by about that much, and those from the blank were mostly more negative than the measured ones. This layer's mean shift is negative from the blank and positive from the stack with no layer, so the calculation doesn't show which way it moves a threshold.", "threshold_shift_of_all_cells_V": {"mean": -0.075, "standard_error": 0.071, "cells": 124, "mean_from_the_stack_with_no_layer": 0.193}, "r2SCAN": {"vacuum_step_hafnia_less_silica_eV": -0.998, "slab_gap_eV": 3.76, "highest_filled_state_shares": {"O": 0.96, "Si": 0.0, "Hf": 0.04, "Sc": 0.0, "Ta": 0.0}, "lowest_empty_state_shares": {"O": 0.36, "Si": 0.0, "Hf": 0.11, "Sc": 0.02, "Ta": 0.51}, "threshold_shift_V": -0.269, "largest_force_left_eV_per_angstrom": 0.073, "dopants": {"Sc": {"effective_coordination_number": 4.89, "oxygen_bond_angstrom": 2.064, "share_of_its_oxygens_on_Si": 0.55, "share_of_its_oxygens_on_Hf": 0.36}, "Ta": {"effective_coordination_number": 5.26, "oxygen_bond_angstrom": 1.949, "share_of_its_oxygens_on_Si": 0.41, "share_of_its_oxygens_on_Hf": 0.59}}, "Si_O_Si_bridges": 39, "oxygens_on_one_Si": 18, "O_O_bonds": 0}, "structure_from_the_learned_potentials": {"cell_angstrom": [10.5, 10.5, 29.0], "elements": "O O Si O O O O O O Si Si O Si Si Si O O O Si O O O Si O O O Si Si O O Si O O O Si O Si O O Si O O O O O Si O Si O Si Si O O Si Si Si O O O O O Si O O O O Si Si O O O O Hf O O Hf Hf O O Hf O O O Hf O O O O O O O O O Hf O O O Hf Hf O O Hf O Hf O O Hf O Hf O Hf O O O Hf O Hf Hf O O O O O Hf Hf O Hf Hf Hf Hf O O O O O O Hf O O O O Hf O O O Sc Ta O Sc Ta O O O O Ta O O O O Ta Ta Ta O O O O O O O O", "tags": "01111011100000101111101111100001011011100010001001100011011011101101010121122121111122211211222211222111122221212111122222112112111111221122222211111111111111111111111111", "positions_angstrom": [[4.499, 5.243, 7.91], [1.872, 2.786, 9.726], [6.8, 4.818, 13.73], [4.25, 0.456, 13.955], [6.174, 5.641, 12.488], [5.368, 9.921, 7.74], [7.236, 9.272, 14.819], [7.502, 2.448, 10.525], [8.839, 9.813, 11.233], [0.792, 3.009, 8.561], [7.914, 2.068, 6.286], [8.447, 5.785, 8.42], [2.76, 0.124, 5.546], [0.438, 2.083, 5.776], [7.86, 5.462, 9.874], [2.792, 8.955, 5.133], [1.575, 7.974, 10.729], [7.526, 6.837, 10.636], [10.02, 0.286, 11.69], [8.868, 4.563, 10.774], [9.73, 1.984, 11.666], [0.823, 3.657, 5.391], [6.091, 6.882, 11.425], [5.766, 0.93, 9.786], [6.19, 1.687, 15.232], [5.215, 2.466, 12.106], [2.453, 3.928, 10.722], [3.788, 9.513, 7.934], [1.086, 4.467, 7.842], [6.609, 2.054, 5.281], [2.963, 7.455, 5.963], [4.913, 6.587, 10.323], [4.731, 3.863, 5.656], [3.99, 4.134, 10.288], [4.922, 5.171, 9.481], [4.02, 1.155, 5.128], [1.494, 6.541, 11.46], [9.843, 0.208, 13.342], [6.025, 8.321, 12.114], [8.201, 5.135, 6.963], [9.337, 1.757, 5.533], [6.716, 5.608, 6.394], [0.473, 2.717, 14.286], [8.079, 3.522, 6.99], [2.84, 0.066, 7.165], [6.01, 0.874, 8.156], [6.46, 4.67, 9.578], [5.057, 2.26, 5.814], [9.622, 5.495, 6.192], [8.998, 2.967, 10.551], [6.295, 1.619, 11.176], [3.342, 8.028, 7.44], [1.396, 0.926, 5.086], [5.08, 5.308, 6.381], [2.166, 9.492, 10.72], [10.121, 6.962, 13.585], [7.493, 1.018, 7.477], [2.165, 3.476, 12.253], [2.709, 6.383, 12.547], [1.676, 6.366, 5.98], [1.67, 5.319, 10.423], [3.044, 9.923, 13.697], [9.818, 2.814, 9.197], [4.261, 6.503, 5.583], [3.205, 9.652, 9.484], [8.899, 1.147, 15.556], [0.707, 5.04, 6.33], [1.838, 3.481, 13.858], [0.707, 1.94, 7.358], [0.043, 6.281, 12.179], [5.08, 1.998, 7.427], [2.929, 9.851, 12.09], [9.229, 4.711, 22.375], [5.51, 4.985, 20.227], [7.471, 9.592, 17.819], [3.978, 2.124, 23.481], [7.478, 2.125, 23.483], [4.856, 3.811, 17.491], [5.727, 6.074, 23.856], [5.336, 8.815, 17.61], [1.563, 3.896, 17.514], [3.967, 8.777, 19.116], [2.208, 10.143, 20.344], [3.154, 3.268, 18.55], [0.474, 8.848, 22.099], [9.23, 3.269, 23.905], [3.977, 8.847, 22.096], [4.752, 2.332, 19.642], [7.138, 5.882, 14.934], [3.982, 6.125, 21.897], [9.029, 4.632, 20.147], [5.224, 0.3, 17.641], [7.472, 8.846, 22.098], [9.222, 9.96, 22.382], [7.476, 6.127, 21.897], [9.223, 0.825, 23.855], [2.191, 4.13, 20.087], [0.386, 7.656, 20.123], [5.725, 9.963, 22.385], [7.482, 3.597, 22.089], [2.227, 3.266, 23.899], [0.698, 0.376, 19.141], [8.69, 7.128, 17.198], [4.07, 0.373, 19.687], [9.561, 9.767, 20.154], [0.478, 6.128, 21.896], [5.73, 4.713, 22.374], [5.726, 0.828, 23.862], [0.474, 7.37, 23.485], [5.907, 10.096, 20.293], [3.976, 7.371, 23.485], [1.684, 6.765, 16.365], [9.222, 8.515, 23.91], [4.106, 6.366, 17.994], [0.283, 3.946, 19.258], [2.393, 7.053, 19.86], [5.51, 5.488, 16.362], [0.476, 2.124, 23.479], [2.225, 6.071, 23.852], [3.98, 3.595, 22.087], [2.226, 0.825, 23.852], [0.474, 0.876, 21.896], [3.466, 8.728, 16.723], [6.234, 3.489, 18.976], [7.472, 7.371, 23.486], [4.02, 6.021, 15.252], [7.618, 9.077, 19.742], [2.225, 9.958, 22.38], [7.541, 9.386, 12.757], [4.495, 6.777, 19.958], [1.741, 10.399, 14.537], [10.344, 2.084, 19.362], [0.964, 8.722, 18.482], [3.54, 8.461, 14.157], [3.983, 0.876, 21.898], [2.225, 8.514, 23.908], [7.134, 0.855, 16.777], [8.839, 7.358, 19.913], [7.473, 0.877, 21.899], [0.478, 3.596, 22.085], [5.723, 8.518, 23.914], [2.229, 4.71, 22.374], [9.226, 6.073, 23.854], [5.728, 3.271, 23.9], [9.514, 4.449, 17.562], [9.127, 2.233, 13.811], [8.048, 7.643, 15.472], [1.611, 4.962, 14.499], [0.458, 5.141, 16.278], [8.645, 5.868, 18.593], [7.959, 3.762, 13.433], [6.23, 7.459, 16.413], [7.428, 2.172, 18.135], [6.871, 0.72, 12.403], [2.471, 7.678, 17.854], [5.585, 4.084, 14.557], [6.964, 5.158, 17.955], [9.67, 8.882, 15.668], [8.687, 7.743, 13.425], [2.606, 6.857, 14.395], [0.005, 10.468, 15.404], [4.905, 2.212, 13.994], [0.928, 7.831, 13.957], [6.227, 7.659, 19.273], [0.862, 0.01, 10.83], [0.241, 6.125, 18.821], [9.68, 6.155, 14.933], [0.492, 0.388, 17.118], [2.561, 1.391, 18.618], [3.19, 2.842, 14.524]]}, "structure_after_r2SCAN": {"cell_angstrom": [10.5, 10.5, 29.0], "elements": "O O Si O O O O O O Si Si O Si Si Si O O O Si O O O Si O O O Si Si O O Si O O O Si O Si O O Si O O O O O Si O Si O Si Si O O Si Si Si O O O O O Si O O O O Si Si O O O O Hf O O Hf Hf O O Hf O O O Hf O O O O O O O O O Hf O O O Hf Hf O O Hf O Hf O O Hf O Hf O Hf O O O Hf O Hf Hf O O O O O Hf Hf O Hf Hf Hf Hf O O O O O O Hf O O O O Hf O O O Sc Ta O Sc Ta O O O O Ta O O O O Ta Ta Ta O O O O O O O O", "tags": "01111011100000101111101111100001011011100010001001100011011011101101010121122121111122211211222211222111122221212111122222112112111111221122222211111111111111111111111111", "positions_angstrom": [[4.499, 5.243, 7.91], [1.87, 2.789, 9.732], [7.062, 4.879, 13.657], [4.495, 0.53, 13.894], [6.313, 5.626, 12.435], [5.368, 9.921, 7.74], [7.533, 9.341, 14.756], [7.607, 2.421, 10.524], [8.965, 9.916, 11.225], [0.792, 3.009, 8.561], [7.914, 2.068, 6.286], [8.447, 5.785, 8.42], [2.76, 0.124, 5.546], [0.438, 2.083, 5.776], [7.894, 5.472, 9.872], [2.792, 8.955, 5.133], [1.712, 8.005, 10.737], [7.576, 6.873, 10.588], [10.169, 0.362, 11.67], [8.921, 4.602, 10.773], [9.882, 2.062, 11.638], [0.823, 3.657, 5.391], [6.16, 6.885, 11.406], [5.802, 0.962, 9.782], [6.497, 1.728, 15.18], [5.4, 2.572, 12.09], [2.549, 3.913, 10.688], [3.788, 9.513, 7.934], [1.086, 4.467, 7.842], [6.609, 2.054, 5.281], [2.963, 7.455, 5.963], [4.969, 6.565, 10.319], [4.731, 3.863, 5.656], [4.084, 4.05, 10.234], [4.973, 5.151, 9.469], [4.02, 1.155, 5.128], [1.717, 6.545, 11.416], [10.093, 0.316, 13.311], [6.134, 8.306, 12.133], [8.201, 5.135, 6.963], [9.337, 1.757, 5.533], [6.716, 5.608, 6.394], [0.787, 2.709, 14.312], [8.079, 3.522, 6.99], [2.84, 0.066, 7.165], [6.01, 0.874, 8.156], [6.511, 4.656, 9.575], [5.057, 2.26, 5.814], [9.622, 5.495, 6.192], [9.067, 3.01, 10.557], [6.379, 1.626, 11.157], [3.342, 8.028, 7.44], [1.396, 0.926, 5.086], [5.08, 5.308, 6.381], [2.28, 9.527, 10.728], [10.411, 7.029, 13.515], [7.493, 1.018, 7.477], [2.316, 3.516, 12.243], [2.98, 6.39, 12.446], [1.676, 6.366, 5.98], [1.852, 5.342, 10.355], [3.306, 9.983, 13.643], [9.816, 2.845, 9.168], [4.261, 6.503, 5.583], [3.284, 9.682, 9.479], [9.211, 1.291, 15.507], [0.707, 5.04, 6.33], [2.106, 3.535, 13.866], [0.707, 1.94, 7.358], [0.286, 6.237, 12.159], [5.08, 1.998, 7.427], [3.098, 9.917, 12.051], [9.764, 4.868, 22.27], [6.035, 5.12, 20.131], [7.909, 9.726, 17.733], [4.513, 2.281, 23.376], [8.013, 2.282, 23.378], [5.283, 3.918, 17.385], [6.262, 6.23, 23.751], [5.829, 8.94, 17.536], [1.989, 4.062, 17.431], [4.463, 8.871, 19.026], [2.725, 10.292, 20.245], [3.586, 3.365, 18.406], [1.009, 9.004, 21.994], [9.766, 3.426, 23.8], [4.512, 9.004, 21.991], [5.182, 2.471, 19.528], [7.457, 5.995, 14.791], [4.517, 6.282, 21.792], [9.544, 4.813, 20.088], [5.648, 0.431, 17.596], [8.007, 9.003, 21.993], [9.757, 10.116, 22.277], [8.011, 6.284, 21.792], [9.758, 0.982, 23.75], [2.706, 4.258, 19.975], [0.889, 7.792, 20.007], [6.26, 10.12, 22.28], [8.017, 3.754, 21.984], [2.762, 3.423, 23.794], [1.182, 0.541, 19.07], [9.104, 7.251, 17.131], [4.568, 0.506, 19.572], [10.06, 9.924, 20.054], [1.013, 6.284, 21.791], [6.265, 4.87, 22.269], [6.262, 0.985, 23.757], [1.01, 7.527, 23.38], [6.41, 10.222, 20.184], [4.511, 7.528, 23.38], [2.12, 6.966, 16.251], [9.757, 8.672, 23.805], [4.558, 6.472, 17.874], [0.771, 4.11, 19.207], [2.879, 7.171, 19.746], [5.877, 5.592, 16.263], [1.011, 2.281, 23.374], [2.761, 6.228, 23.747], [4.515, 3.752, 21.982], [2.761, 0.981, 23.747], [1.009, 1.033, 21.791], [3.971, 8.884, 16.632], [6.665, 3.622, 18.867], [8.008, 7.528, 23.381], [4.396, 6.117, 15.122], [8.123, 9.204, 19.657], [2.761, 10.115, 22.275], [7.676, 9.387, 12.712], [4.978, 6.887, 19.84], [2.028, 10.458, 14.505], [10.832, 2.256, 19.293], [1.484, 8.889, 18.396], [3.824, 8.526, 14.086], [4.519, 1.033, 21.793], [2.761, 8.671, 23.803], [7.522, 0.993, 16.722], [9.353, 7.509, 19.817], [8.008, 1.034, 21.794], [1.013, 3.753, 21.98], [6.258, 8.675, 23.809], [2.765, 4.867, 22.269], [9.761, 6.23, 23.749], [6.264, 3.428, 23.795], [9.925, 4.574, 17.53], [9.428, 2.346, 13.78], [8.423, 7.728, 15.404], [1.891, 5.028, 14.497], [0.839, 5.369, 16.322], [9.055, 5.998, 18.528], [8.217, 3.827, 13.332], [6.65, 7.534, 16.36], [7.869, 2.303, 18.063], [6.9, 0.68, 12.365], [2.965, 7.838, 17.745], [5.919, 4.13, 14.56], [7.4, 5.272, 17.839], [9.994, 9.025, 15.574], [8.99, 7.832, 13.335], [2.932, 6.898, 14.292], [0.318, 10.623, 15.355], [5.182, 2.267, 13.975], [1.243, 7.872, 13.824], [6.73, 7.77, 19.191], [0.993, 0.048, 10.807], [0.708, 6.29, 18.649], [9.995, 6.284, 14.906], [0.805, 0.523, 17.077], [3.022, 1.484, 18.46], [3.483, 2.936, 14.51]]}, "run_times": ["melt and quench of 2 cells with the learned potential PET-MAD, 64 runs (170 atoms): 2,195 to 5,505 s each on 4 vCPUs (AMD EPYC, Intel Xeon).", "r²SCAN relaxation, 126 runs (170 atoms): 146 to 971 s each on 16 vCPUs (AMD EPYC, Intel Xeon).", "HSE06 single point, 4 runs (170 atoms): 446 to 531 s each on 16 vCPUs (AMD EPYC)."]}